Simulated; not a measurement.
{"formula": "Ba2Pd4Sn3Ge", "space_group": "P-4m2", "property": "orbital make-up of the electronic states", "method": {"name": "r²SCAN, with Löwdin's projections of the states", "program": "our DFT code", "known_error": "In our tests on 61 crystals, our DFT code and VASP agreed within 0.05 eV on a centre and 1 point on a share nine times in ten, but another choice of orbitals often changes a share by 10 to 60% of itself, and typically moves a centre by 0.1 eV, or by 0.3 for an early metal's d and 0.7 for a metal's p."}, "notes": ["Our DFT code projects the states on free atoms' orbitals, made orthogonal by Löwdin's method, and our own script averages over energy, so counts and shares are approximate.", "A shell's centre is the mean energy of the middle 80% of its filled states, over all its element's atoms, and its marks are the means around their 10% and 90% points. Its count includes its share of the bonds, so a formally empty shell has one too.", "Energies are from the Fermi level, and states are counted down to −12 eV, or −17 for Ba 5p, Sn 5s, Sn 5p, Ge 4s and Ge 4p. A shell may have gaps between its marks, so its centre is a mean and needn't be a level. Weight in a distant band can pull a mark far out, and the centre too.", "Densities of states are of both spins, and are converged to about 5%, except beside narrow peaks and in dips. Those at the Fermi level are averaged over about 0.1 eV, so beside a steep edge they take in its tail.", "The rest of the states lies in shells that aren't named, such as most elements' outer s, or in no orbital, as between the atoms. Most metals' empty p shells aren't projected on, so their neighbours' counts and shares take in part of that weight.", "The empty d shell of Ba is projected on for the shares, and not for the counts.", "The d shell of Ba is wide enough to take in part of the neighbours' states, so its weight at the Fermi level can be too high.", "These states are calculated without spin–orbit coupling, which would split Ba 5p and Sn 5p."], "structure": {"cell": {"a": 4.711, "c": 10.723}, "sites": [["Ba", "2g", 0, 0.5, 0.2546], ["Pd", "1a", 0, 0, 0], ["Pd", "1b", 0.5, 0.5, 0], ["Pd", "2g", 0, 0.5, 0.6198], ["Sn", "1c", 0.5, 0.5, 0.5], ["Sn", "2g", 0, 0.5, 0.8798], ["Ge", "1d", 0, 0, 0.5]], "relaxed_in": "r²SCAN", "starting_structure": "a calculated one from the Alexandria database"}, "values": {"filled_shells": {"Ba 5p": {"electrons_per_atom": 6.0, "centre_eV": -13.38, "lower_mark_eV": -13.5, "upper_mark_eV": -12.5}, "Pd 4d": {"electrons_per_atom": 9.4, "centre_eV": -3.13, "lower_mark_eV": -4.2, "upper_mark_eV": -1.9}, "Sn 5s": {"electrons_per_atom": 1.5, "centre_eV": -7.34, "lower_mark_eV": -8.7, "upper_mark_eV": -2.1}, "Sn 5p": {"electrons_per_atom": 2.9, "centre_eV": -2.55, "lower_mark_eV": -5.3, "upper_mark_eV": -0.3}, "Ge 4s": {"electrons_per_atom": 1.6, "centre_eV": -8.12, "lower_mark_eV": -9.5, "upper_mark_eV": -2.6}, "Ge 4p": {"electrons_per_atom": 3.0, "centre_eV": -2.48, "lower_mark_eV": -5.7, "upper_mark_eV": -0.3}}, "states_at_the_fermi_level_per_eV_per_atom": 0.54, "mean_states_per_eV_per_atom_in_ranges_from_the_fermi_level": {"−1.5 to 0 eV": 0.56, "−0.3 to 0 eV": 0.6, "0 to 0.3 eV": 0.51, "0 to 1.5 eV": 0.43}, "shares_at_the_fermi_level_percent": {"Sn 5p": 39, "Pd 4d": 20, "Ba 5d": 20, "Ge 4p": 10, "Sn 5s": 3, "Ge 4s": 1, "the rest": 7}, "states_at_the_fermi_level_per_eV_per_atom_of_its_element": {"Ba 5d": 0.53, "Pd 4d": 0.27, "Sn 5s": 0.052, "Sn 5p": 0.7, "Ge 4s": 0.053, "Ge 4p": 0.55}}, "ground_state": {"method": "r²SCAN", "program": "our DFT code", "energy_above_hull_meV_per_atom": 34, "magnetic_order": "none"}, "notes_on_the_results": {"notes": ["Within 1.5 eV of the Fermi level the density of states, per eV and atom and averaged over about 0.1 eV, is highest (0.65) at −0.80 eV. Within 1.5 eV of the Fermi level it is lowest (0.28) at +1.45 eV."]}, "run_times": {"this_property": ["Our DFT code, r²SCAN single point with density of states, 2 runs (10 atoms, 256 k-points, 1,176-point k-mesh for the density of states): 43 to 44 s each on 16 vCPUs (AMD EPYC).", "Of these, the runs added for the analysis of the shells (methods run: r²SCAN) used 12 vCPU-minutes.", "Of these, the runs added for the analysis of the Fermi level (methods run: r²SCAN) used 11 vCPU-minutes.", "A calculation may also rest on runs that weren't added for it."]}}